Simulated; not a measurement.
{"what": "The least recoil energy that knocks N off a surface, as in sputtering and in the ion step of plasma atomic layer etching", "surface": "bare GaN(10-10)", "kick": "It's given to the N atom, 25° from the outward normal, towards one azimuth that was drawn at random from those with no atom straight ahead.", "series": "Other records change the material, its ending, the modifier, its coverage, the kicked atoms or the angle.", "method": "Born–Oppenheimer molecular dynamics in plane-wave PAW DFT, with r²SCAN in VASP, a cutoff of 400 eV and no dipole correction. It has Γ alone, Gaussian smearing of 0.08 eV, whose free energy it follows, and the PAW files Ga_d and N.", "search": "The kicked atoms are given one common velocity, and the rest start still, at 0 K. Velocity Verlet moves them on VASP's forces, with no thermostat and a time step that keeps each move under about 0.1 Å. As bonds stretch, the electrons are solved again from spin-polarised starts, and a lower state is taken. A trial near the threshold then goes back to about where that state became the lower. The energy that it still gains is added to the outward motion of the kicked atoms and their ligands. A trial ends once the leading atom has turned back, or has come clear, with whatever it carries, by 2.5 Å more than the covalent radii's sum and at least 4 Å, or by 0.8 Å less once it's over the whole slab and pulled by under 0.2 eV/Å. One that does neither in 1.6 ps or 700 steps, or that nears the slab's next image, counts as not leaving. One that is clear counts as leaving if it has energy to spare. That is its kinetic energy along the normal, less the binding that remains and the numerical drift of the total energy, of which a hot molecule, or one with atoms that weren't kicked, is charged only its rise's share. The binding comes from the slab and the fragment calculated apart, each neutral and as it stands. Kicks are tried until one that takes it off and one that doesn't lie within 6%. That assumes that a stronger kick never does less, which can fail where the atom runs into others or can take them with it. Where that seemed likely, a weaker kick was tried too.", "limits": "This is one site and one direction, and counts only the first flight. What leaves is taken to be neutral, and the electrons stay in their lowest state that was found. Their total spin is free to change, which a real flight may be too quick for, and would then cost more. There are no vibrations, which would spread the threshold, and no spin–orbit coupling, which would lower it for a heavy open-shell atom. It isn't the ion energy at which sputtering begins, since an ion passes on only part of its energy, and that has to be turned outwards.", "check_against_measurements": "Three thresholds in r²SCAN were checked against electron-beam damage. A threshold's largest part is the energy to free an atom, which was checked by 24 elements' cohesive energies, without zero-point or spin–orbit terms. In r²SCAN those are a mean of 0.36 eV (6%) off, and the differences between elements 0.51 eV (25%), of which 94% have the right sign. The three thresholds meet the marks that were set beforehand, and those differences miss theirs, of 20%. Neither check has a surface of this sort, so it's unchecked.", "slab": "Ga₄₈N₄₈, over 99 Å². The slab was cut from the bulk crystal, with 4 bilayers and a bare, relaxed back. The lowest 2 are held. Its lattice is r²SCAN+rVV10's, from our DFT code. Its free atoms were relaxed in r²SCAN in VASP, to a largest force of 0.04 eV/Å.", "threshold_in_r²SCAN": {"eV": 8.41, "between_eV": [8.377, 8.838], "found": "where the spare energy vanishes, by interpolation", "the_N_leaves_just_above_it_as": "N", "ratio_to_the_frozen_removal_energy": 1.22, "note": "After a kick of 8.377 eV, N comes clear, but too slowly along the normal to get away. It then still has 1.0 eV of sideways motion, and wasn't followed further, so it might bounce off, and a kick under this threshold remove it in the end."}, "the_kicked_atoms": {"about": "In r²SCAN, before the kick. Bonds are judged by distance, up to 1.25 times the covalent radii's sum, but none is counted between a compound's cations, and only one for an H on a non-metal. Bader's charges scatter by about 0.1 e between like atoms.", "kicked_mass_Da": 14.0, "depth_of_the_N_under_the_highest_atom_Å": 0.0, "bonds_to_the_rest_Å": {"N–Ga": [1.81, 1.89, 1.89]}, "Bader_charges_e": {"the_kicked_N": -1.52, "mean_of_the_atoms_that_hold_it": {"Ga": 1.58}}, "the_slab's_gap_on_these_k_points_eV": 1.92}, "frozen_removal_energy": {"about": "The energy to take the kicked atoms far away with every atom frozen, theirs and the slab's, as single points on the r²SCAN structure. The slab and the free atoms are each neutral, and each the lowest that a few starting spins led to. The other methods start from r²SCAN's electronic states, and only rVV10 has long-range dispersion. Nothing relaxes, so it's more than a desorption energy.", "eV": {"r²SCAN": 6.89, "r²SCAN+rVV10": 6.99, "PBEsol": 7.4, "RPBE": 6.42, "HSE06": 6.98}, "the_methods": "agree that it costs energy", "spread_eV": 0.98, "spread_%_of_r²SCAN's": 14.3, "moments_in_r²SCAN_μB": {"free N": 3, "the slab that is left": 0.9}}, "trials_in_r²SCAN": [{"kick_eV": 8.377, "outcome": "N comes clear, but would fall back", "after_fs": 93, "steps_calculated": 63, "highest_rise_Å": 3.51, "kinetic_energy_along_the_normal_eV": 0.09, "binding_that_remains_eV": 0.09, "spare_eV": -0.03, "gained_by_changes_of_spin_state_eV": 0.23, "drift_of_the_total_energy_%_of_the_kick": 0.3}, {"kick_eV": 8.838, "outcome": "N leaves", "after_fs": 74, "steps_calculated": 58, "highest_rise_Å": 3.69, "kinetic_energy_along_the_normal_eV": 0.51, "binding_that_remains_eV": 0.09, "spare_eV": 0.4, "gained_by_changes_of_spin_state_eV": 0.24, "drift_of_the_total_energy_%_of_the_kick": 0.3}, {"kick_eV": 10.98, "outcome": "N leaves", "after_fs": 48, "steps_calculated": 53, "highest_rise_Å": 3.69, "kinetic_energy_along_the_normal_eV": 2.54, "binding_that_remains_eV": 0.1, "spare_eV": 2.42, "gained_by_changes_of_spin_state_eV": 0.02, "drift_of_the_total_energy_%_of_the_kick": 0.2}], "least_energy_of_a_particle_that_could_give_the_kick": {"about": "By the kinematics of one elastic head-on collision, from the r²SCAN threshold. They hold only for one direct hit from behind the atom, as by an electron that has crossed a thin foil, and aren't thresholds for a plasma's ions.", "an_ion_eV": {"He": 12.2, "Ne": 8.69, "Ar": 10.9, "Kr": 17.1, "Xe": 24.1}, "an_electron_keV": 51.1}, "tests_of_the_method": {"The frozen removal energy in r²SCAN on a shifted 2×2 mesh": {"eV": 7.03, "difference_eV": 0.13, "difference_%": 1.9}}, "structure": {"about": "In Å, with atoms counted from 0.", "cell": [[10.845, 0.0, 0.0], [-4.937, 9.095, 0.0], [0.0, 0.0, 23.1]], "symbols": ["Ga", "Ga", "Ga", "Ga", "Ga", "Ga", "N", "N", "N", "N", "N", "N", "Ga", "Ga", "Ga", "Ga", "Ga", "Ga", "N", "N", "N", "N", "N", "N", "Ga", "Ga", "Ga", "Ga", "Ga", "Ga", "N", "N", "N", "N", "N", "N", "Ga", "Ga", "Ga", "Ga", "Ga", "Ga", "N", "N", "N", "N", "N", "N", "Ga", "Ga", "Ga", "Ga", "Ga", "Ga", "N", "N", "N", "N", "N", "N", "Ga", "Ga", "Ga", "Ga", "Ga", "Ga", "N", "N", "N", "N", "N", "N", "Ga", "Ga", "Ga", "Ga", "Ga", "Ga", "N", "N", "N", "N", "N", "N", "Ga", "Ga", "Ga", "Ga", "Ga", "Ga", "N", "N", "N", "N", "N", "N"], "positions": [[4.111, 2.416, 2.248], [1.642, 6.964, 2.248], [6.903, 3.932, 2.249], [4.434, 8.479, 2.248], [-1.15, 5.448, 2.248], [1.319, 0.9, 2.248], [3.256, 3.991, 2.0], [0.787, 8.538, 2.0], [6.048, 5.507, 2.0], [8.517, 0.959, 2.0], [-2.005, 7.022, 2.0], [0.464, 2.475, 2.0], [4.356, 5.293, 2.797], [6.825, 0.746, 2.797], [-3.697, 6.809, 2.797], [-1.228, 2.262, 2.797], [-0.904, 8.325, 2.797], [1.564, 3.777, 2.797], [3.429, 7.002, 2.882], [5.898, 2.455, 2.882], [-4.624, 8.518, 2.882], [-2.156, 3.97, 2.882], [3.105, 0.939, 2.881], [0.637, 5.486, 2.881], [5.574, 3.052, 4.779], [3.105, 7.599, 4.779], [-2.48, 4.567, 4.779], [-0.011, 0.02, 4.779], [0.313, 6.083, 4.779], [2.781, 1.536, 4.779], [4.649, 4.754, 4.729], [7.118, 0.207, 4.729], [-3.404, 6.27, 4.729], [-0.935, 1.723, 4.729], [-0.612, 7.786, 4.729], [1.857, 3.238, 4.729], [5.746, 6.062, 5.622], [8.215, 1.515, 5.622], [-2.306, 7.578, 5.622], [0.162, 3.03, 5.622], [0.486, 9.093, 5.622], [2.955, 4.546, 5.622], [4.815, 7.778, 5.649], [7.283, 3.232, 5.65], [1.699, 0.199, 5.649], [-0.77, 4.747, 5.649], [4.491, 1.715, 5.649], [2.023, 6.262, 5.649], [6.978, 3.794, 7.518], [4.509, 8.341, 7.517], [-1.075, 5.309, 7.517], [1.394, 0.762, 7.517], [1.717, 6.825, 7.517], [4.186, 2.278, 7.517], [6.046, 5.511, 7.487], [8.515, 0.963, 7.487], [-2.007, 7.026, 7.487], [0.462, 2.479, 7.487], [0.785, 8.542, 7.487], [3.254, 3.995, 7.487], [-3.717, 6.846, 8.365], [-1.248, 2.299, 8.365], [-0.925, 8.362, 8.365], [1.544, 3.814, 8.365], [6.805, 0.783, 8.365], [4.336, 5.33, 8.365], [-4.641, 8.55, 8.419], [-2.173, 4.002, 8.419], [3.088, 0.97, 8.419], [0.619, 5.518, 8.419], [5.88, 2.486, 8.419], [3.412, 7.034, 8.419], [-2.462, 4.534, 10.362], [-4.93, 9.081, 10.362], [0.33, 6.05, 10.361], [2.799, 1.502, 10.362], [3.122, 7.566, 10.361], [5.591, 3.018, 10.362], [-3.391, 6.246, 10.268], [-0.922, 1.699, 10.268], [-0.599, 7.762, 10.268], [1.87, 3.215, 10.268], [7.131, 0.183, 10.268], [4.662, 4.73, 10.268], [-2.385, 7.723, 10.914], [0.083, 3.176, 10.914], [5.344, 0.144, 10.914], [2.875, 4.691, 10.914], [8.136, 1.66, 10.914], [5.667, 6.207, 10.914], [1.696, 0.205, 11.178], [-0.773, 4.753, 11.178], [4.488, 1.721, 11.178], [2.019, 6.268, 11.178], [7.28, 3.237, 11.178], [4.811, 7.784, 11.178]], "held_atoms": [0, 1, 2, 3, 4, 5, 6, 7, 8, 9, 10, 11, 12, 13, 14, 15, 16, 17, 18, 19, 20, 21, 22, 23, 24, 25, 26, 27, 28, 29, 30, 31, 32, 33, 34, 35, 36, 37, 38, 39, 40, 41, 42, 43, 44, 45, 46, 47], "kicked_atoms": [90], "direction_of_the_kick": [-0.108, -0.408, 0.906], "moves_of_over_0.2_Å_by_the_end_of_the_trial_at_8.838_eV": {"Ga 84": [-0.18, 0.13, 0.52], "N 90": [0.15, -2.87, 3.69]}}, "run_times": ["r²SCAN relaxation in VASP (96 atoms): 1,349 s on 16 vCPUs (AMD EPYC).", "single point in VASP (r²SCAN), 7 runs (95 to 96 atoms): 146 to 1,783 s each on 16 vCPUs (AMD EPYC).", "single points of a free atom or molecule in VASP, in several spin states (r²SCAN) (1 atoms): 18 s on 16 vCPUs (AMD EPYC).", "a leg of a r²SCAN trajectory in VASP, 10 runs (96 atoms): 1,689 to 4,839 s each on 16 vCPUs (AMD EPYC, Intel Xeon).", "single points in VASP (r²SCAN, r²SCAN+rVV10, PBEsol, RPBE), 2 runs (95 to 96 atoms): 464 to 868 s each on 16 vCPUs (AMD EPYC).", "single points of a free atom or molecule in VASP, in several spin states (r²SCAN, r²SCAN+rVV10, PBEsol, RPBE) (1 atoms): 28 s on 16 vCPUs (AMD EPYC).", "r²SCAN single point in VASP, with Bader's charges by critic2 (96 atoms): 201 s on 16 vCPUs (AMD EPYC).", "single points in VASP (r²SCAN, HSE06), 2 runs (95 to 96 atoms): 1,038 to 2,193 s each on 16 vCPUs (AMD EPYC).", "single points of a free atom or molecule in VASP, in several spin states (r²SCAN, HSE06) (1 atoms): 52 s on 16 vCPUs (AMD EPYC)."]}